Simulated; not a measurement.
{"formula": "YScTeO6", "space_group": "P-31c", "property": "spin–orbit splittings at the band edges", "method": {"name": "r²SCAN with spin–orbit coupling", "program": "dft", "known_error": "In our tests on 11 semiconductors with no atom heavier than tellurium, r²SCAN's split-off energies were typically 5% under the measured ones (in Carrier and Wei, arXiv:cond-mat/0403409), while its gaps are usually too narrow, and its spin splittings have had only one test against measurement (Sakano et al., arXiv:1205.3005)."}, "notes": ["The bands, and so the gap, were made self-consistent with spin–orbit coupling, with no atom moved.", "The crystal has an inversion, which with time reversal keeps every level twofold, so no band's spins are split.", "The remaining notes are on the crystal's structure and ground state.", "The gap in r²SCAN is typically 20 to 30% too narrow, by our tests."], "structure": {"cell": {"a": 5.288, "c": 9.586}, "sites": [["Y", "2b", 0, 0, 0], ["Sc", "2c", "1/3", "2/3", 0.25], ["Te", "2d", "2/3", "1/3", 0.25], ["O", "12i", 0.0255, 0.3697, 0.6379]], "relaxed_in": "r²SCAN", "starting_structure": "a calculated one from the Alexandria database"}, "values": {"r²SCAN_gap_without_the_coupling_eV": 4.15, "r²SCAN_gap_with_the_coupling_eV": 4.15, "valence_top_at": "M", "conduction_bottom_at": "M", "valence_spin_splitting_meV": 0, "valence_spin_splitting_coefficient_α_eV_Å": 0, "conduction_spin_splitting_meV": 0, "conduction_spin_splitting_coefficient_α_eV_Å": 0}, "ground_state": {"method": "r²SCAN", "program": "dft", "energy_above_hull_meV_per_atom": 33, "magnetic_order": "none"}, "notes_on_the_results": {"notes": ["Without the coupling, neither edge is a threefold level that lies clear of the other bands, so no split-off energy is given."]}, "run_times": {"this_property": ["r²SCAN+SOC single point with band energies (18 atoms, 48 k-points, with a search for the band edges over many further k-points): 12 s on 16 vCPUs (AMD EPYC)."]}}